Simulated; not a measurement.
{"material": "amorphous Zn₆₂Ga₃₈ oxide", "nominal_atomic_percent": {"Ga": 17.35, "O": 54.34, "Zn": 28.31}, "how_its_cells_were_made": "The learned potential PET-MAD-S 1.6 cooled 6 melts of about 102 atoms (starting temperature 2700 to 3200 K) at 59 to 71 K/ps, with its pressure corrected to DFT's, to 45% of their starting temperature, and then to 300 K in a few ps. VASP, in r²SCAN+rVV10 without spin, then relaxed each glass's atoms and volume at 0 K. Springs kept the hot anions from pairing. So fast a quench leaves more disorder than a real glass has, and the composition may really crystallise or unmix.", "cell": "Number 3 of 6. One cell's values scatter about the glass's.", "atoms_in_the_cell": {"Ga": 18, "O": 56, "Zn": 29}, "structure": {"method": "A learned potential's quench, last relaxed in r²SCAN+rVV10 by our DFT code.", "cubic_cell_side_angstrom": 10.824, "positions_angstrom": {"Ga": [[3.74, 0.35, 5.13], [4.22, 1.46, 0.62], [5.06, 5.62, 4.22], [2.22, 3.17, 5.48], [0.78, 5.46, 10.76], [4.29, 9.17, 1.57], [6.66, 7.04, 6.46], [3.91, 1.9, 8.05], [1.48, 3.04, 1.36], [4.8, 9.58, 9.49], [10.0, 4.49, 8.16], [6.04, 0.65, 6.81], [0.47, 0.68, 4.86], [7.0, 1.66, 1.39], [0.8, 9.27, 6.34], [10.57, 8.74, 3.51], [1.88, 7.99, 9.09], [2.84, 8.16, 4.12]], "O": [[3.61, 2.3, 9.83], [3.2, 1.99, 4.44], [9.48, 3.22, 6.99], [8.01, 8.22, 7.09], [2.27, 4.64, 0.7], [5.35, 1.57, 2.21], [0.38, 10.06, 0.4], [10.1, 5.54, 0.91], [2.63, 2.92, 7.27], [1.12, 7.43, 3.22], [8.75, 2.19, 3.89], [8.0, 3.24, 1.36], [8.99, 1.43, 9.37], [7.53, 6.28, 1.41], [4.37, 10.44, 0.24], [1.89, 4.95, 5.29], [5.1, 4.49, 2.71], [8.87, 7.89, 9.79], [3.22, 9.17, 8.69], [2.18, 7.95, 5.9], [7.42, 5.42, 6.83], [3.74, 6.68, 3.48], [5.77, 8.01, 9.82], [0.71, 4.41, 9.23], [5.82, 2.26, 7.79], [8.63, 4.6, 9.39], [6.05, 2.08, 10.63], [0.51, 8.68, 8.07], [10.37, 10.8, 6.36], [7.67, 9.78, 4.14], [6.25, 10.41, 8.62], [3.71, 7.56, 0.77], [5.13, 7.53, 7.24], [1.01, 7.35, 10.62], [10.26, 8.42, 5.27], [5.63, 0.99, 4.98], [10.65, 2.34, 0.72], [4.63, 4.65, 8.39], [9.4, 8.24, 2.17], [0.65, 3.76, 2.81], [10.4, 6.02, 7.16], [0.57, 2.41, 5.17], [7.83, 0.51, 6.51], [2.55, 1.56, 1.48], [1.95, 10.51, 5.42], [4.28, 9.33, 4.84], [6.38, 6.91, 4.63], [2.57, 6.41, 8.41], [8.12, 0.25, 1.1], [5.03, 4.16, 5.3], [0.11, 10.56, 3.3], [5.3, 5.34, 0.15], [2.76, 9.42, 2.57], [5.99, 8.76, 2.09], [9.64, 5.31, 4.12], [4.15, 0.31, 7.05]], "Zn": [[1.45, 0.0, 1.83], [4.67, 6.52, 8.88], [9.43, 1.34, 7.44], [9.71, 3.0, 2.43], [5.2, 3.71, 9.96], [8.71, 9.63, 5.84], [6.61, 4.57, 1.52], [3.83, 5.58, 1.52], [9.19, 3.17, 10.51], [9.71, 7.63, 8.02], [3.79, 8.8, 6.79], [9.87, 0.56, 0.12], [8.55, 6.08, 10.57], [7.88, 9.53, 2.19], [5.96, 7.19, 0.75], [7.53, 0.9, 4.45], [0.83, 5.43, 3.73], [1.92, 7.78, 1.48], [9.11, 6.24, 2.51], [2.61, 4.38, 8.58], [7.34, 8.75, 8.88], [6.0, 8.76, 4.1], [10.15, 8.49, 0.29], [4.94, 2.72, 3.84], [1.6, 6.22, 6.67], [9.69, 3.32, 5.09], [8.98, 5.8, 5.79], [5.94, 4.12, 6.98], [7.09, 1.31, 9.22]]}}, "density": {"method": "The volume that VASP's r²SCAN+rVV10 gave after the learned potential's quench.", "known_error": "It was 4% from the measured density (root mean square) in 45 oxide glasses and dense films.", "g_per_cm3": 5.3}, "thermal_conductivity": {"method": "Calculated by the harmonic theory of Allen and Feldman, in r²SCAN+rVV10 without spin, by our plane-wave PAW DFT code. That relaxed the cell's atoms again at its volume, to 0.003 eV/Å, and found its force constants by perturbation theory, at 500 eV and Γ. They were interpolated to 4×4×4 wavevectors, with the long-ranged forces of the Born charges. A mode's diffusivity sums its couplings to the others by the heat flux, and we gave that sum's delta function a Gaussian's standard deviation of 0.95 meV, which is four spacings of the lower half of the modes. The modes have Bose–Einstein statistics, and the structure is frozen at every temperature. Anharmonicity, the long free paths of sound waves, any electrons' heat and a film's interfaces are left out.", "known_error": "It usually reads low, and it failed its check on films. For about 55 bulk oxide glasses at room temperature, it gave a median 0.8 of the measured value, and 0.65 to 1.1 for eight in ten. About a quarter of those were measured as diffusivities, which we multiplied by our own heat capacities. For 19 oxide and nitride films the median was 0.8 too, but that range was 0.5 to 1.6, and it predicted the changes between one laboratory's films no better than assuming none. In–Zn and In–Ga–Zn oxides read 0.45 to 0.75, and no oxide of Hf or Zr could be checked. Other temperatures are nearly unchecked, and the cold values can be much lower still, as Si₃N₄'s was at 100 K.", "at_300_k_w_per_m_k": 0.786, "along_x_y_and_z_at_300_k_w_per_m_k": [0.769, 0.777, 0.81], "by_temperature_w_per_m_k": {"100 K": 0.472, "150 K": 0.602, "200 K": 0.688, "250 K": 0.746, "300 K": 0.786, "400 K": 0.834, "500 K": 0.861, "600 K": 0.876}}, "dielectric_response": {"method": "Perturbation theory in r²SCAN+rVV10 by our DFT code, on a shifted 2×2×2 mesh, with the ions' part from the harmonic modes at Γ. One soft mode can dominate that part in a cell.", "known_error": "These weren't themselves checked against measurements. In 356 oxide cells both constants were a median 2% above those of a method in VASP, whose static constant erred by about 25% against measured oxides. That one was 1.6 to 1.8 times too high for five of nine films with much La or Zr, and only 0.4 to 0.6 of the four highest measured constants, those of Nb₂O₅, SrTa₂O₆, LaLuO₃ and a bismuth borate.", "electronic_dielectric_constant": 3.86, "static_dielectric_constant": 12.2, "mean_born_charges_e": {"Ga": 2.81, "O": -1.99, "Zn": 2.1}}, "run_times": ["r²SCAN+rVV10 relaxation, perturbation theory with a field and Allen–Feldman sums in our DFT code (103 atoms): 641 s on 16 vCPUs (AMD EPYC)."]}